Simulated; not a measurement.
{"formula": "Ca4In3Ge4", "space_group": "C2/m", "property": "optical response and colour of a metal", "method": {"name": "r²SCAN", "program": "dft", "known_error": "In our tests on 21 metals, its reflectance near 633 nm missed the measured one by 4 percentage points in the median, but by 19 to 28 in copper, TiN and AuAl₂, and in an earlier test by 38 in VN."}, "notes": ["The spectrum is that of independent particles, without local fields or spin–orbit coupling. The free electrons' damping isn't calculated, but taken as 0.1 eV. The transitions between bands are smeared by 0.1 eV, and their lifetimes, which would smooth peaks and dips, are left out.", "A reflectance is a flat surface's at normal incidence, and the colour is that of its mirror reflection in daylight. They and ε are means over polarisations. The film is free-standing and has that mean ε, and the sunlight is AM1.5G. The sphere is far smaller than the wavelength, and a value for a range is a mean over photon energy.", "The lowest plasmon is taken as the first energy at which ε₁ rises through zero with an ε₂ under 2, or under 5 if that zero is sharp. The strongest peak of energy loss can lie far higher. Over 8 eV ε₁ often grazes zero, so the plasmon can be many eV wide, and another zero could have counted. Its energy hasn't been tested against measurement."], "values": {"unscreened_plasma_energy_of_free_electrons_eV": 2.76, "least_unscreened_plasma_energy_over_polarisations_eV": 2.37, "polarisation_of_plasmon_and_onset": "in the direction in which the crystal conducts best", "lowest_plasmon_eV": 12.81, "interband_onset_eV": null, "reflectance_percent": {"450 nm": 56, "550 nm": 53, "633 nm": 52, "650 nm": 53}, "permittivity_at_633_nm": {"ε1": 3.6, "ε2": 24}, "interband_ε2": {"0.5 eV": 25, "0.75 eV": 27, "1 eV": 28, "1.25 eV": 26, "1.5 eV": 24, "2 eV": 23, "3 eV": 16, "5 eV": 5.9}, "colour_CIELAB": {"L*": 78, "a*": 1, "b*": -3, "C*": 3}, "sunlight_absorbed_by_an_opaque_piece_percent": 46, "daylight_through_a_10_nm_film_percent": 20, "width_of_hyperbolic_range_eV": 0.0, "absorption_of_a_small_sphere_in_water_um2_per_um3": {"400 to 700 nm": 12, "700 to 1350 nm": 4.8}, "mean_interband_ε2_from_800_to_2500_nm": 27}, "structure": {"cell": {"a": 16.982, "b": 4.452, "c": 7.438, "beta": 107.29}, "sites": [["Ca", "4i", 0.3527, 0, 0.0809], ["Ca", "4i", 0.4262, 0, 0.6373], ["In", "2a", 0, 0, 0], ["In", "4i", 0.2126, 0, 0.6229], ["Ge", "4i", 0.0549, 0, 0.6584], ["Ge", "4i", 0.189, 0, 0.2245]], "relaxed_in": "r²SCAN", "starting_structure": "a calculated one, made by putting other elements into a structure from the Materials Project or the Crystallography Open Database and relaxing it with the learned potential PET-OMat"}, "ground_state": {"method": "r²SCAN", "program": "dft", "energy_above_hull_meV_per_atom": 24, "magnetic_order": "none"}, "notes_on_the_results": {"notes": ["The free electrons' plasma energy is 2.76 eV (3.1 along b, 2.7 at 31° from c and 2.4 at 13° from a). The plasmon is given for light polarised in the direction in which the crystal conducts best. That polarisation's ε₁ first rises through zero at 0.59 eV, but with an ε₂ of 24 that is too damped to count as a plasmon. The lowest zero that is sharp, or has little loss, is the plasmon at 12.81 eV.", "Up to 8 eV, the mean ε₂ of the transitions between bands has a local peak of 31 at 0.9 eV. For light polarised in the direction in which the crystal conducts best, the ε₂ of the transitions between bands is already over 1 at 0.3 eV, the lowest energy that is looked at, so no onset is given. A clear window, in which it stays under 1 just above the plasmon, is looked for only where the plasmon lies under 5 eV.", "At 633 nm, by axis, ε is −1.5 + 34i along a, 6.0 + 14i along b and 6.4 + 24i perpendicular to the ab plane. Depending on the polarisation, the reflectance runs from 42 to 63%, a contrast of 20 points by the unrounded values.", "The absorption of a small sphere of it in water has no strong, clear peak between 0.5 and 5 eV, but rises to 91 μm² per μm³ by 5 eV. The sphere's plasmon needs ε₁ near −3.5 and a small ε₂.", "From 1.91 eV to 3.43 eV, ε₁ is negative for one polarisation and positive for another, and that is the widest of several such stretches. But to count as hyperbolic it has to be larger in size than ε₂ in both, and no such range is 0.05 eV wide. Within that stretch it comes nearest at 2.60 eV, where ε is −10 + 23i at 34° from a and 6.3 + 15i along b."]}, "run_times": {"this_property": ["r²SCAN single point with independent-particle optics (11 atoms, 240 k-points, 120-point k-mesh for the optics, 163 bands, k·p interpolation between the k-points): 45 s on 16 vCPUs (AMD EPYC)."]}}